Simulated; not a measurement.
{"formula": "ScIr4B4", "space_group": "P4_2/nmc", "property": "optical response and colour of a metal", "method": {"name": "r²SCAN", "program": "dft", "known_error": "In our tests on 21 metals, its reflectance near 633 nm missed the measured one by 4 percentage points in the median, but by 19 to 28 in copper, TiN and AuAl₂, and in an earlier test by 38 in VN."}, "notes": ["The spectrum is that of independent particles, without local fields or spin–orbit coupling. The free electrons' damping isn't calculated, but taken as 0.1 eV. The transitions between bands are smeared by 0.1 eV, and their lifetimes, which would smooth peaks and dips, are left out.", "A reflectance is a flat surface's at normal incidence, and the colour is that of its mirror reflection in daylight. They and ε are means over polarisations. The film is free-standing and has that mean ε, and the sunlight is AM1.5G. The sphere is far smaller than the wavelength, and a value for a range is a mean over photon energy.", "The lowest plasmon is taken as the first energy at which ε₁ rises through zero with an ε₂ under 2, or under 5 if that zero is sharp."], "caution": "The crystal's structure or ground state is in some doubt; see the notes after the results.", "values": {"unscreened_plasma_energy_of_free_electrons_eV": 3.82, "least_unscreened_plasma_energy_over_polarisations_eV": 2.73, "polarisation_of_plasmon_and_onset": "across c", "lowest_plasmon_eV": null, "interband_onset_eV": null, "reflectance_percent": {"450 nm": 53, "550 nm": 51, "633 nm": 50, "650 nm": 51}, "permittivity_at_633_nm": {"ε1": 6.5, "ε2": 22}, "interband_ε2": {"0.5 eV": 33, "0.75 eV": 33, "1 eV": 23, "1.25 eV": 20, "1.5 eV": 21, "2 eV": 21, "3 eV": 16, "5 eV": 10}, "colour_CIELAB": {"L*": 77, "a*": 0, "b*": -2, "C*": 2}, "sunlight_absorbed_by_an_opaque_piece_percent": 45, "daylight_through_a_10_nm_film_percent": 20, "width_of_hyperbolic_range_eV": 0.0, "absorption_of_a_small_sphere_in_water_um2_per_um3": {"400 to 700 nm": 12, "700 to 1350 nm": 5.4}, "mean_interband_ε2_from_800_to_2500_nm": 25}, "structure": {"origin_choice": 2, "cell": {"a": 5.344, "c": 7.303}, "sites": [["Sc", "2a", 0.75, 0.25, 0.75], ["Ir", "8g", 0.25, 0.5018, 0.6019], ["B", "8g", 0.25, 0.0765, 0.9009]], "relaxed_in": "r²SCAN", "starting_structure": "a calculated one from the Alexandria database"}, "ground_state": {"method": "r²SCAN", "program": "dft", "energy_above_hull_meV_per_atom": 91, "magnetic_order": "none"}, "notes_on_the_results": {"notes": ["The free electrons' plasma energy is 3.82 eV (4.3 across c and 2.7 along c). The plasmon is given for light polarised across c, where the crystal conducts best. That polarisation's ε₁ first rises through zero at 1.45 eV, but with an ε₂ of 19 that is too damped to count as a plasmon. That polarisation has no plasmon up to 24 eV.", "For light polarised across c, the ε₂ of the transitions between bands is already over 1 at 0.3 eV, the lowest energy that is looked at, so no onset is given.", "At 633 nm, by axis, ε is 6.6 + 17i across c and 6.2 + 32i along c. Depending on the polarisation, it reflects 46% across c and 59% along c, a contrast of 12 points by the unrounded values.", "The absorption of a small sphere of it in water has no strong, clear peak between 0.5 and 5 eV, but rises to 45 μm² per μm³ by 5 eV. The sphere's plasmon needs ε₁ near −3.5 and a small ε₂.", "From 0.51 eV to 1.44 eV, ε₁ is negative for one polarisation and positive for another, and that is the widest of several such stretches. But to count as hyperbolic it has to be larger in size than ε₂ in both, and no such range is 0.05 eV wide. Within that stretch it comes nearest at 0.64 eV, where ε is −36 + 40i across c and 20 + 30i along c.", "The remaining notes are on the crystal's structure and ground state.", "Another structure of this formula, one built by analogy with a form of YIr₄B₄, in space group P4_2/n, lies 27 meV per atom below the crystal."]}, "run_times": {"this_property": ["r²SCAN single point with independent-particle optics (18 atoms, 256 k-points, 211 bands, k·p interpolation between the k-points): 3.0 min on 4 vCPUs (Intel Xeon)."]}}